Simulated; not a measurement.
{"formula": "BaTeSe3", "space_group": "Pnma", "property": "electronic permittivity and Born charges", "method": {"name": "HSE06 perturbation theory, with the ions held, on the structure from r²SCAN+rVV10", "program": "dft", "known_error": "In our tests of HSE06 on 19 crystals without moments, the electronic permittivity was typically 2% from the measured one, and at worst 35% too low."}, "notes": ["The indices and the reflectance, at normal incidence, hold well below the gap and above the vibrations, and the polarisability is by Clausius and Mossotti's relation. A single permittivity is a mean over directions, and the single index and the reflectance follow from the mean electronic permittivity. The principal indices are listed lowest first, and the birefringence is their spread.", "Tensors have x along a and y in the plane of a and b, and a Born tensor is that of the atom at its site's listed position, with a row for each direction of the field. An element's sites are numbered in the structure's order.", "The structure's stability wasn't tested in HSE06.", "The values leave out spin–orbit coupling.", "The remaining notes are on the crystal's structure and ground state.", "The gap in r²SCAN+rVV10 is typically 20 to 30% too narrow, by our tests."], "caution": "Some of these results are doubtful; see the notes after them.", "values": {"electronic_permittivity": 7.48, "refractive_index": 2.73, "principal_refractive_indices": [2.673, 2.722, 2.806], "birefringence": 0.133, "reflectance_below_the_gap": 0.216, "electronic_polarisability_Å3_per_formula_unit": 25.5, "electronic_permittivity_tensor": [[7.14, 0, 0], [0, 7.87, 0], [0, 0, 7.41]], "born_charges_e": [{"site": "Ba", "mean": 2.95, "tensor": [[2.82, 0, -0.3], [0, 3.03, 0], [-0.49, 0, 2.98]]}, {"site": "Te", "mean": 2.65, "tensor": [[3.61, 0, 0.13], [0, 2.07, 0], [0.07, 0, 2.26]]}, {"site": "Se1", "mean": -1.86, "tensor": [[-2.19, 0, -0.21], [0, -0.75, 0], [-0.08, 0, -2.65]]}, {"site": "Se2", "mean": -1.86, "tensor": [[-2.12, 0.1, 0.23], [-0.08, -2.17, -0.62], [0.23, -0.62, -1.3]]}]}, "structure": {"cell": {"a": 7.561, "b": 7.218, "c": 11.449}, "sites": [["Ba", "4c", 0.2459, 0.25, 0.0868], ["Te", "4c", 0.4714, 0.25, 0.7547], ["Se", "4c", 0.1372, 0.25, 0.5533], ["Se", "8d", 0.1304, 0.5168, 0.8441]], "relaxed_in": "r²SCAN+rVV10", "starting_structure": "a calculated one from the Alexandria database"}, "ground_state": {"method": "r²SCAN+rVV10", "program": "dft", "energy_above_hull_meV_per_atom": 0, "magnetic_order": "none"}, "notes_on_the_results": {"notes": ["Those differ slightly, which adds to the error of any difference between the runs, and can by itself fail a check.", "The field's first k-mesh was too coarse, so HSE06's response is from a finer one.", "Where the gap without exact exchange is narrow or closed, as it is here, HSE06's electronic permittivity can be far off."]}, "run_times": {"this_property": ["HSE06 single point (20 atoms, 8 k-points): 28 s on 16 vCPUs (AMD EPYC).", "HSE06 DFPT permittivity and Born charges with their ground state (20 atoms, 8 k-points): 19 min on 32 vCPUs (AMD EPYC).", "r²SCAN DFPT permittivity and Born charges with their ground state (20 atoms, 8 k-points): 3.1 min on 16 vCPUs (Intel Xeon).", "r²SCAN DFPT permittivity and Born charges with their ground state (20 atoms, 24 k-points, 120-point k-mesh for the density and further k-points of its own for the field's response): 3.7 min on 16 vCPUs (AMD EPYC).", "HSE06 DFPT permittivity and Born charges with their ground state (20 atoms, 32 k-points, further k-points of its own for the field's response): 20 min on 32 vCPUs (AMD EPYC).", "Together these used 23 vCPU-hours."]}}